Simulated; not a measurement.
{"material": "amorphous Zn₀.₆Y₀.₄O₁.₂ on monolayer WS₂", "family": "amorphous insulators on monolayer channels", "design": {"channel": "WS2", "host": "Zn", "guest": "Y", "share": 0.4, "nitrogen": 0}, "what": "one periodic stack of amorphous Zn₀.₆Y₀.₄O₁.₂ and monolayer WS₂, with two interfaces", "formula": "W12Y24Zn36H8O76S24", "method": "A stack is periodic, with one perfect trigonal prismatic sheet of 12 formula units between the two faces of a film of the insulator. The film was melted and quenched alone by the learned potential PET-MAD, with every mass set to 25 u, and four hydrogens on each face, which extra anions balance (two H₂O in an oxide). Restraints kept it within 21 Å, the anions apart, and each hydrogen on an anion near its face. That potential, with D3's dispersion, laid the sheet on the film and set the stack's height. Then r²SCAN+rVV10 relaxed its atoms for up to about eight steps at Γ, and r²SCAN at one other k-point lined up the sheet and the film's middle by the potentials at their atoms. The insulator's edges are medians over 6 cells of the glass alone, which PET-MAD quenched and r²SCAN relaxed. They are from PBE0 with 1/ε∞ of exact exchange, in one snapshot of PET-MAD's zero-point and 300 K vibrations. The sheet is cut from the 2H crystal, as r²SCAN+rVV10 relaxes that. Its edges are the free sheet's in HSE06, each moved as spin–orbit coupling moves r²SCAN's. The code is our DFT code, but for the crystal, the spin–orbit shifts and the glass's ε∞, which are VASP's.", "check_against_measurements": {"summary": "This method failed its check, against 20 barriers for holes by photoemission on MoS₂ and WS₂ of one or more layers. A change of insulator was 1.31 eV off (root mean square), where 0.5 was allowed and predicting no change gives 1.28. The values were 1.0 eV off, and the worst, one each of TiO₂ and ZnO, 2.5 eV. Three changes of channel on silica were 0.95 eV off, against 0.57. Six conduction edges by internal photoemission were from 0.4 eV too low to 1.4 eV too high. These figures are from before hydrogen was tethered to the anions in the melt. The channel's gap, which the barrier for electrons subtracts, is unchecked, as are the density, the permittivity and the bonds.", "properties": {}}, "caveats": ["The barriers rest on the dipoles of the film's faces, which the potential and the assumed amount of hydrogen set, and the standard errors leave that out. The potential feels no long-range field, and nothing keeps a film unpolarised. So a stack's barriers are for the film's middle, between faces whose own can differ by 2 eV. An insulator that is grown on a sheet may meet it quite differently, and its screening of the sheet's gap isn't included.", "A stack has a gap if r²SCAN gives it over 0.3 eV at its one k-point. The others are averaged in, and the mean is unsound if they are the majority.", "By our own rule, a cell is partly crystallised if its cations' strongest Bragg peak is over half a perfect crystal's. Glassy ones have 0.15 to 0.4 of it, and some lie between.", "The hybrid's gaps of these glasses can miss those of real films by about 2 eV either way. Silica's is 9.9 eV against a measured 8.9 (Afanas'ev and Stesmans, 2000).", "The quick quench leaves defects in some films, such as molecules of water, or silicon with under four anions."], "this_stack": {"electron_barrier_ev": 1.552, "hole_barrier_ev": 0.554, "r2scan_gap_at_one_k_point_ev": 1.698}, "mean_of_all_stacks": {"electron_barrier_ev": 1.341, "hole_barrier_ev": 0.764, "percent_with_a_gap": 100.0}, "partly_crystallised": false, "strongest_bragg_peak_of_the_cations": 0.229, "closest_pair_across_without_hydrogen": {"atoms": "S–Zn", "angstrom": 2.57}, "hydrogens_on_no_anion": 0, "oxygens_with_two_or_more_hydrogens": 0, "quench_ps": 15.0, "structure_from_learned_potential": {"lattice_angstrom": [[10.97, 0.0, 0.0], [-5.485, 9.5, 0.0], [0.0, 0.0, 26.716]], "sites_fractional": [["W", 0.1764, 0.6385, 0.0589], ["S", 0.8418, 0.3054, 0.999], ["S", 0.8436, 0.3073, 0.115], ["W", 0.3434, 0.9728, 0.0588], ["S", 0.0117, 0.6397, 0.9995], ["S", 0.0091, 0.6398, 0.1164], ["W", 0.1768, 0.1387, 0.0562], ["S", 0.8425, 0.8052, 0.9987], ["S", 0.8436, 0.8069, 0.1158], ["W", 0.3414, 0.4709, 0.0569], ["S", 0.0088, 0.1386, 0.9981], ["S", 0.011, 0.1388, 0.1143], ["W", 0.5114, 0.8071, 0.0591], ["S", 0.1763, 0.4739, 0.9988], ["S", 0.1755, 0.4701, 0.1161], ["W", 0.5103, 0.306, 0.0576], ["S", 0.1778, 0.9714, 0.999], ["S", 0.1749, 0.9732, 0.1156], ["W", 0.6775, 0.639, 0.0577], ["S", 0.3441, 0.3061, 0.9983], ["S", 0.3416, 0.3044, 0.1148], ["W", 0.8424, 0.9718, 0.0571], ["S", 0.5103, 0.6403, 0.9996], ["S", 0.5079, 0.6356, 0.115], ["W", 0.676, 0.1383, 0.0581], ["S", 0.3453, 0.8056, 0.0019], ["S", 0.3435, 0.8066, 0.1178], ["W", 0.8432, 0.4734, 0.0575], ["S", 0.5088, 0.1378, 0.0001], ["S", 0.5101, 0.1401, 0.117], ["W", 0.0095, 0.8058, 0.0574], ["S", 0.6767, 0.4729, 0.999], ["S", 0.6768, 0.473, 0.1163], ["W", 0.0098, 0.3059, 0.0567], ["S", 0.675, 0.9717, 0.9994], ["S", 0.6792, 0.9737, 0.1171], ["O", 0.8841, 0.4199, 0.4932], ["Y", 0.8339, 0.2532, 0.4383], ["O", 0.9732, 0.8074, 0.6746], ["O", 0.1573, 0.2491, 0.8247], ["O", 0.7935, 0.3871, 0.8035], ["Zn", 0.1113, 0.4251, 0.7142], ["O", 0.3733, 0.2221, 0.4925], ["O", 0.7969, 0.2128, 0.5926], ["Zn", 0.2794, 0.5722, 0.6154], ["O", 0.3283, 0.219, 0.6251], ["Zn", 0.1883, 0.8172, 0.4608], ["O", 0.4329, 0.0883, 0.2884], ["Zn", 0.5736, 0.7049, 0.5873], ["Zn", 0.7287, 0.2241, 0.8426], ["O", 0.6589, 0.566, 0.4384], ["Y", 0.3601, 0.0929, 0.5592], ["Zn", 0.4026, 0.3829, 0.334], ["Zn", 0.7267, 0.2923, 0.537], ["O", 0.413, 0.5025, 0.5839], ["O", 0.8209, 0.9655, 0.7318], ["O", 0.4354, 0.255, 0.3934], ["O", 0.9244, 0.2586, 0.7096], ["O", 0.4571, 0.7149, 0.2391], ["O", 0.9514, 0.7869, 0.402], ["Zn", 0.7806, 0.1771, 0.2572], ["O", 0.9056, 0.9138, 0.8329], ["O", 0.1395, 0.5382, 0.8337], ["O", 0.5589, 0.1072, 0.8822], ["O", 0.6233, 0.164, 0.4786], ["O", 0.5612, 0.8287, 0.5432], ["Zn", 0.4469, 0.9065, 0.3786], ["Zn", 0.1773, 0.7436, 0.8419], ["Y", 0.5936, 0.2504, 0.3402], ["Zn", 0.9806, 0.1199, 0.6967], ["O", 0.8898, 0.9018, 0.5366], ["Y", 0.3243, 0.3145, 0.7662], ["O", 0.101, 0.1116, 0.4249], ["O", 0.3448, 0.4023, 0.2278], ["Zn", 0.0364, 0.5721, 0.5338], ["O", 0.7821, 0.9104, 0.3903], ["Y", 0.9575, 0.4271, 0.3273], ["O", 0.7957, 0.3887, 0.3869], ["O", 0.3404, 0.7877, 0.3233], ["Y", 0.6156, 0.6803, 0.3806], ["O", 0.1598, 0.9325, 0.5891], ["O", 0.017, 0.0872, 0.6301], ["O", 0.6613, 0.066, 0.795], ["Zn", 0.4838, 0.3963, 0.4509], ["Y", 0.9439, 0.7693, 0.5839], ["Y", 0.8742, 0.5805, 0.4369], ["Zn", 0.4894, 0.5776, 0.2029], ["Zn", 0.9816, 0.5153, 0.7876], ["O", 0.2168, 0.2411, 0.326], ["Y", 0.9062, 0.1003, 0.5621], ["Y", 0.904, 0.405, 0.6465], ["O", 0.1438, 0.4691, 0.2854], ["Zn", 0.4603, 0.9037, 0.8785], ["O", 0.0133, 0.7275, 0.4996], ["Zn", 0.1908, 0.2773, 0.6109], ["O", 0.2808, 0.489, 0.7468], ["O", 0.0493, 0.3702, 0.3999], ["O", 0.9256, 0.1882, 0.3174], ["Zn", 0.2907, 0.476, 0.5277], ["O", 0.5909, 0.4492, 0.3194], ["Y", 0.4331, 0.9044, 0.2542], ["Y", 0.7587, 0.5662, 0.2709], ["O", 0.4611, 0.2226, 0.7701], ["O", 0.3009, 0.9582, 0.4027], ["Zn", 0.904, 0.7597, 0.8047], ["Y", 0.5869, 0.9426, 0.477], ["Y", 0.3797, 0.6374, 0.8134], ["O", 0.5064, 0.4658, 0.7041], ["O", 0.5576, 0.7401, 0.7572], ["O", 0.1237, 0.2677, 0.5392], ["Zn", 0.2462, 0.0458, 0.2688], ["Zn", 0.414, 0.8768, 0.6642], ["O", 0.7479, 0.7466, 0.3104], ["O", 0.7618, 0.3322, 0.279], ["O", 0.3979, 0.5534, 0.3522], ["Zn", 0.0809, 0.7409, 0.7159], ["O", 0.9258, 0.2113, 0.211], ["O", 0.274, 0.9011, 0.7039], ["Zn", 0.4455, 0.6054, 0.7056], ["O", 0.5752, 0.0513, 0.6935], ["O", 0.3601, 0.8347, 0.8088], ["Y", 0.9173, 0.9258, 0.457], ["Zn", 0.3306, 0.6114, 0.2933], ["O", 0.4556, 0.4787, 0.8244], ["Zn", 0.6717, 0.8064, 0.2542], ["Y", 0.5449, 0.4187, 0.6263], ["Y", 0.1383, 0.7891, 0.3435], ["Zn", 0.9172, 0.8773, 0.344], ["O", 0.127, 0.4051, 0.6393], ["Y", 0.7584, 0.7578, 0.6987], ["O", 0.2324, 0.6175, 0.5454], ["O", 0.1705, 0.1176, 0.2206], ["Y", 0.2632, 0.5647, 0.412], ["O", 0.4774, 0.7717, 0.4204], ["O", 0.7048, 0.6678, 0.6204], ["Zn", 0.239, 0.0992, 0.3775], ["O", 0.2632, 0.8444, 0.9012], ["O", 0.0229, 0.5442, 0.7138], ["O", 0.94, 0.5662, 0.5939], ["Y", 0.7018, 0.8933, 0.8097], ["Zn", 0.4406, 0.1179, 0.4495], ["O", 0.7711, 0.6394, 0.7584], ["Zn", 0.0713, 0.223, 0.3721], ["O", 0.5773, 0.2748, 0.5778], ["Y", 0.1726, 0.0142, 0.664], ["O", 0.1095, 0.9671, 0.3243], ["O", 0.3639, 0.9256, 0.498], ["O", 0.6642, 0.9778, 0.2729], ["Y", 0.4472, 0.0207, 0.7626], ["O", 0.5417, 0.789, 0.867], ["O", 0.6311, 0.0797, 0.3808], ["O", 0.893, 0.2402, 0.8788], ["O", 0.2102, 0.8516, 0.243], ["O", 0.1181, 0.6524, 0.4098], ["O", 0.1394, 0.1182, 0.7335], ["Zn", 0.6145, 0.155, 0.6296], ["O", 0.05, 0.7252, 0.7919], ["O", 0.6945, 0.3623, 0.6723], ["Zn", 0.0416, 0.0678, 0.7981], ["O", 0.6858, 0.6622, 0.215], ["O", 0.4433, 0.9772, 0.6015], ["O", 0.3257, 0.4433, 0.4601], ["Zn", 0.0758, 0.3479, 0.8501], ["Y", 0.1167, 0.2706, 0.2582], ["O", 0.4374, 0.717, 0.6506], ["O", 0.9591, 0.6224, 0.3059], ["Zn", 0.2034, 0.2325, 0.4802], ["O", 0.8257, 0.0721, 0.4801], ["Zn", 0.3762, 0.8173, 0.5562], ["Zn", 0.75, 0.0254, 0.343], ["Y", 0.6607, 0.4126, 0.7481], ["Zn", 0.7468, 0.105, 0.7286], ["H", 0.9208, 0.2581, 0.1812], ["H", 0.3495, 0.3256, 0.212], ["H", 0.1291, 0.7894, 0.2236], ["H", 0.1447, 0.0627, 0.1904], ["H", 0.881, 0.1752, 0.905], ["H", 0.5338, 0.143, 0.9108], ["H", 0.4767, 0.4551, 0.8566], ["H", 0.2282, 0.7916, 0.9316]]}, "structure_after_r2scan": {"lattice_angstrom": [[10.97, 0.0, 0.0], [-5.485, 9.5, 0.0], [0.0, 0.0, 26.716]], "sites_fractional": [["W", 0.1214, 0.5687, 0.0551], ["S", 0.7871, 0.2354, 0.9956], ["S", 0.7881, 0.2372, 0.1126], ["W", 0.2879, 0.903, 0.0554], ["S", 0.956, 0.5693, 0.9955], ["S", 0.9545, 0.5702, 0.1132], ["W", 0.122, 0.0696, 0.0534], ["S", 0.7892, 0.7366, 0.9944], ["S", 0.7899, 0.7379, 0.1121], ["W", 0.2886, 0.403, 0.0539], ["S", 0.9555, 0.0706, 0.9945], ["S", 0.9556, 0.0687, 0.112], ["W", 0.4569, 0.7378, 0.0547], ["S", 0.122, 0.4036, 0.9954], ["S", 0.1223, 0.4021, 0.1132], ["W", 0.4558, 0.2367, 0.0544], ["S", 0.1226, 0.9027, 0.9954], ["S", 0.12, 0.9033, 0.113], ["W", 0.6236, 0.5707, 0.0537], ["S", 0.2899, 0.2372, 0.995], ["S", 0.2883, 0.2359, 0.1121], ["W", 0.7889, 0.9032, 0.0533], ["S", 0.4558, 0.5711, 0.9954], ["S", 0.4567, 0.5701, 0.1121], ["W", 0.6213, 0.0693, 0.0547], ["S", 0.2885, 0.7349, 0.9974], ["S", 0.289, 0.7361, 0.1139], ["W", 0.7884, 0.4033, 0.0541], ["S", 0.4539, 0.0683, 0.9966], ["S", 0.4551, 0.0701, 0.114], ["W", 0.9552, 0.7368, 0.0538], ["S", 0.622, 0.4027, 0.9951], ["S", 0.6225, 0.4044, 0.1131], ["W", 0.9552, 0.2364, 0.054], ["S", 0.6211, 0.9039, 0.9952], ["S", 0.6242, 0.9037, 0.1135], ["O", 0.9003, 0.4394, 0.4941], ["Y", 0.849, 0.2723, 0.4391], ["O", 0.993, 0.8337, 0.676], ["O", 0.1571, 0.2637, 0.8225], ["O", 0.8133, 0.4149, 0.8045], ["Zn", 0.1327, 0.4534, 0.7153], ["O", 0.3834, 0.2368, 0.4925], ["O", 0.8138, 0.236, 0.5935], ["Zn", 0.2972, 0.5939, 0.6166], ["O", 0.3448, 0.2417, 0.6248], ["Zn", 0.2004, 0.8334, 0.4661], ["O", 0.4393, 0.0883, 0.2908], ["Zn", 0.5907, 0.7308, 0.5898], ["Zn", 0.7507, 0.2534, 0.8444], ["O", 0.6681, 0.5795, 0.4391], ["Y", 0.3778, 0.1164, 0.5603], ["Zn", 0.4158, 0.3937, 0.3386], ["Zn", 0.7408, 0.3127, 0.5379], ["O", 0.4306, 0.527, 0.585], ["O", 0.8558, 0.0, 0.7379], ["O", 0.4498, 0.2709, 0.3932], ["O", 0.9444, 0.2865, 0.711], ["O", 0.4616, 0.7137, 0.2413], ["O", 0.9594, 0.7958, 0.4019], ["Zn", 0.7914, 0.1791, 0.2585], ["O", 0.9213, 0.935, 0.8364], ["O", 0.1607, 0.5707, 0.8347], ["O", 0.59, 0.1389, 0.8889], ["O", 0.6377, 0.1843, 0.479], ["O", 0.5775, 0.8512, 0.5439], ["Zn", 0.4506, 0.9176, 0.3797], ["Zn", 0.2, 0.7777, 0.8416], ["Y", 0.6044, 0.2588, 0.3396], ["Zn", 0.0055, 0.1537, 0.6956], ["O", 0.9014, 0.9216, 0.538], ["Y", 0.3383, 0.3353, 0.7698], ["O", 0.1141, 0.1249, 0.4255], ["O", 0.3329, 0.3932, 0.2171], ["Zn", 0.052, 0.5943, 0.5353], ["O", 0.7959, 0.924, 0.3915], ["Y", 0.9685, 0.4359, 0.3256], ["O", 0.8082, 0.4039, 0.3863], ["O", 0.3349, 0.7853, 0.3267], ["Y", 0.6241, 0.6988, 0.3843], ["O", 0.1768, 0.9553, 0.5892], ["O", 0.0308, 0.1062, 0.6298], ["O", 0.6818, 0.0913, 0.7981], ["Zn", 0.4947, 0.41, 0.4525], ["Y", 0.9595, 0.793, 0.586], ["Y", 0.8813, 0.5923, 0.4396], ["Zn", 0.4908, 0.5716, 0.2073], ["Zn", 0.0014, 0.5436, 0.788], ["O", 0.2285, 0.2522, 0.3273], ["Y", 0.9201, 0.1215, 0.5623], ["Y", 0.922, 0.4283, 0.6473], ["O", 0.1488, 0.4682, 0.2811], ["Zn", 0.4849, 0.9369, 0.8771], ["O", 0.0198, 0.7485, 0.5012], ["Zn", 0.2052, 0.2973, 0.6112], ["O", 0.3002, 0.5139, 0.749], ["O", 0.0632, 0.3869, 0.3984], ["O", 0.9339, 0.1934, 0.3184], ["Zn", 0.307, 0.4962, 0.5292], ["O", 0.5922, 0.4437, 0.3116], ["Y", 0.4377, 0.9033, 0.2588], ["Y", 0.7707, 0.5771, 0.2714], ["O", 0.4808, 0.248, 0.7743], ["O", 0.3094, 0.9733, 0.4041], ["Zn", 0.9178, 0.7808, 0.8072], ["Y", 0.6015, 0.9629, 0.4772], ["Y", 0.3967, 0.6644, 0.814], ["O", 0.5178, 0.4798, 0.7066], ["O", 0.5813, 0.7661, 0.7579], ["O", 0.1376, 0.2896, 0.5394], ["Zn", 0.2526, 0.0403, 0.2676], ["Zn", 0.4349, 0.9004, 0.6656], ["O", 0.7525, 0.7498, 0.3125], ["O", 0.7739, 0.3362, 0.279], ["O", 0.4095, 0.5644, 0.3541], ["Zn", 0.1016, 0.7675, 0.7168], ["O", 0.9307, 0.2037, 0.2103], ["O", 0.2955, 0.9278, 0.7049], ["Zn", 0.4661, 0.6261, 0.7072], ["O", 0.5996, 0.0741, 0.695], ["O", 0.3835, 0.8647, 0.809], ["Y", 0.9319, 0.9403, 0.4588], ["Zn", 0.3319, 0.6102, 0.2954], ["O", 0.459, 0.4997, 0.83], ["Zn", 0.6739, 0.8071, 0.2565], ["Y", 0.5601, 0.4419, 0.6281], ["Y", 0.1382, 0.7968, 0.3513], ["Zn", 0.9244, 0.8891, 0.3442], ["O", 0.1441, 0.4267, 0.6403], ["Y", 0.7821, 0.7903, 0.7011], ["O", 0.2486, 0.6398, 0.5465], ["O", 0.171, 0.11, 0.2201], ["Y", 0.2741, 0.5805, 0.4141], ["O", 0.4893, 0.7875, 0.4213], ["O", 0.7211, 0.6938, 0.6241], ["Zn", 0.2508, 0.1125, 0.3764], ["O", 0.2899, 0.8849, 0.9003], ["O", 0.0431, 0.5708, 0.7142], ["O", 0.9554, 0.5896, 0.5951], ["Y", 0.7202, 0.9166, 0.8128], ["Zn", 0.4516, 0.1331, 0.45], ["O", 0.7879, 0.6636, 0.7591], ["Zn", 0.0819, 0.2349, 0.3729], ["O", 0.5938, 0.2999, 0.5788], ["Y", 0.1929, 0.0382, 0.6646], ["O", 0.1168, 0.9734, 0.3236], ["O", 0.3791, 0.9463, 0.4991], ["O", 0.6704, 0.9806, 0.2749], ["Y", 0.4689, 0.0486, 0.7624], ["O", 0.5583, 0.8136, 0.8692], ["O", 0.6379, 0.0888, 0.3826], ["O", 0.9173, 0.2809, 0.8833], ["O", 0.2308, 0.8638, 0.2317], ["O", 0.1288, 0.667, 0.4169], ["O", 0.1627, 0.1457, 0.7317], ["Zn", 0.6326, 0.1798, 0.6314], ["O", 0.0679, 0.7525, 0.7928], ["O", 0.7112, 0.3831, 0.6734], ["Zn", 0.0427, 0.084, 0.7926], ["O", 0.688, 0.6645, 0.2146], ["O", 0.4614, 0.0011, 0.6033], ["O", 0.338, 0.4603, 0.4612], ["Zn", 0.0929, 0.3775, 0.8474], ["Y", 0.1229, 0.2673, 0.259], ["O", 0.4542, 0.7383, 0.6525], ["O", 0.9766, 0.6342, 0.3046], ["Zn", 0.2139, 0.25, 0.4804], ["O", 0.8401, 0.09, 0.4798], ["Zn", 0.3935, 0.8404, 0.558], ["Zn", 0.7568, 0.0354, 0.3451], ["Y", 0.6784, 0.4363, 0.7489], ["Zn", 0.7708, 0.1328, 0.7323], ["H", 0.9324, 0.2592, 0.1822], ["H", 0.3398, 0.3159, 0.2026], ["H", 0.1411, 0.7782, 0.232], ["H", 0.1257, 0.0404, 0.1943], ["H", 0.9071, 0.1993, 0.9005], ["H", 0.529, 0.1741, 0.8989], ["H", 0.5059, 0.4951, 0.8596], ["H", 0.2569, 0.8298, 0.9303]]}, "definitions": "The barrier for holes is the channel's valence edge less the insulator's, and that for electrons is the insulator's conduction edge less the channel's. By our own rule, the glass's valence edge passes over one filled level for every 20 anions, which in oxides usually puts it 0.2 to 0.7 eV under the highest, and with nitrogen can put it further. Its conduction edge passes over up to as many empty levels that are spread over fewer than ten atoms.", "run_times": ["r²SCAN and HSE06 on the channel in our DFT code, 2 runs (3 to 12 atoms): 22 to 28 s each on 16 vCPUs (AMD EPYC, Intel Xeon).", "melt, quench and vibrations of the glass with PET-MAD, 6 runs (121 atoms): 2,053 to 3,051 s each on 4 vCPUs (AMD EPYC).", "r²SCAN relaxation of the glass in our DFT code, 6 runs (121 atoms): 161 to 612 s each on 16 vCPUs (AMD EPYC).", "levels of the glass in our DFT code, once with HSE06 and twice with dielectric-dependent PBE0, 6 runs (121 atoms): 383 to 697 s each on 16 vCPUs (AMD EPYC, Intel Xeon).", "melt and quench of the film with PET-MAD, 16 runs (144 atoms): 1,755 to 3,097 s each on 4 vCPUs (AMD EPYC, Intel Xeon).", "relaxation of the sheet on the film with PET-MAD and D3, 16 runs (180 atoms): 437 to 647 s each on 4 vCPUs (AMD EPYC, Intel Xeon).", "r²SCAN+rVV10 relaxation of the stack in our DFT code, 16 runs (180 atoms): 72 to 144 s each on 16 vCPUs (AMD EPYC, Intel Xeon)."]}